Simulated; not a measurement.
{"formula": "Ba2CuTeO6", "space_group": "I4/mmm", "property": "effective masses", "method": {"name": "r²SCAN without spin–orbit coupling or phonons, as the bare bands' conductivity masses, averaged over each edge's carriers at 300 K", "program": "The DFT code and BoltzTraP2 26.3.1", "known_error": "We have no test on magnets, whose masses depend strongly on the functional."}, "notes": ["A carrier's mass is the harmonic mean over directions.", "The distance to the next band is the least at one k-point, among the states within 0.1 eV of the edge.", "The masses are averaged over magnetic domains.", "The moments are held in their order, which a real crystal may have lost at 300 K. Another order, even of nearly the same energy, can halve or double a heavy mass.", "The remaining notes are on the crystal's structure and ground state.", "A real form can lie above another if it is made at high pressure or temperature. DFT can also misrank two forms, as r²SCAN puts rutile above anatase, and hcp Co above bcc.", "r²SCAN can choose the wrong magnetic order, or give one to a crystal that really has none."], "caution": "Some of these results are doubtful; see the notes after them.", "values": {"electron_mass_mₑ": 2.2, "electron_masses_by_direction_mₑ": {"in the ab plane": 1.6, "along c": 9.4}, "electron_density_of_states_mass_mₑ": 5.7, "effective_density_of_conduction_states_at_300_K_per_cm3": 3.4e+20, "distance_to_the_next_conduction_band_of_its_spin_eV": 1.86, "hole_mass_mₑ": 1.6, "hole_masses_by_direction_mₑ": {"in the ab plane": 2.1, "along c": 1.1}, "hole_density_of_states_mass_mₑ": 1.7, "effective_density_of_valence_states_at_300_K_per_cm3": 5.5e+19, "distance_to_the_next_valence_band_of_its_spin_eV": 0.03}, "structure": {"cell": {"a": 5.588, "c": 8.729}, "sites": [["Ba", "4d", 0, 0.5, 0.25], ["Cu", "2a", 0, 0, 0], ["Te", "2b", 0, 0, 0.5], ["O", "4e", 0, 0, 0.2813], ["O", "8h", 0.2524, 0.2524, 0]], "relaxed_in": "r²SCAN", "starting_structure": "a measured one from the Crystallography Open Database"}, "ground_state": {"method": "r²SCAN", "program": "dft", "energy_above_hull_meV_per_atom": 7, "magnetic_order": "antiferromagnetic"}, "notes_on_the_results": {"notes": ["The gap of these bands, 1.02 eV, is well under HSE06's, 2.97, but HSE06 can overstate the gaps of such compounds, so either may be the nearer.", "The magnetic cell is twice as large as the crystal's primitive cell. That folds the bands, so the next band can be the same one, brought from another wavevector.", "The remaining notes are on the crystal's structure and ground state.", "The crystal's relaxation began in space group I4/m with 10 atoms in the primitive cell, and ended within 0.03 Å of the higher symmetry of space group I4/mmm.", "The crystal lies 7 meV per atom above another structure of this formula, one from the Materials Project in space group P-1.", "Without a U, the gap in r²SCAN of a compound with moments on an open d shell can be several times too narrow."]}, "run_times": {"this_property": ["r²SCAN single point with band energies, 6 runs (20 atoms, 150 k-points, spin-polarised): from 13 s (bands at 1 k-point) to 76 s (bands at 320 k-points) on 16 vCPUs, summing to 4.2 min.", "BoltzTraP2, band interpolation and Boltzmann transport (20 atoms, 14 bands, 567 irreducible k-points): 9 s on 4 vCPUs (AMD EPYC).", "Together these used 68 vCPU-minutes."]}}